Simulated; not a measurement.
{"formula": "LaVO3", "space_group": "P2_1/c", "property": "barrier to an ion's migration", "of": {"ion": "O", "charge": -2, "mechanism": "vacancy", "path": "the easiest that leads in all three directions"}, "method": {"name": "r²SCAN+U (U = 1 eV on V) in a supercell, on paths from nudged elastic bands in the learned potential PET-OMat", "program": "The DFT code, with UPET 0.3.1 and ASE 3.30 for the paths", "known_error": "For doubly charged ions in magnets we have compared only two barriers with measurements, and r²SCAN+U was within the measured range for Co in CoO, and 0.4 eV above it for Ni in NiO, where half of that came from a saddle that ended in a higher electronic state."}, "notes": ["The barrier is the least energy, above the lowest form of one isolated vacancy, at which the hops that were found join into one network in three directions. The energy to make the vacancy, its binding to other defects, and zero-point motion are left out.", "The supercell has 80 atoms and repeats every 11.0 Å, with the crystal's lattice held. The vacancy is made by removing O²⁻, against a uniform background charge, so no polaron goes with it.", "The potential's own figures come from structures that the learned potential PET-OMat relaxed and DFT didn't. The potential was trained on PBE, and has no notion of charge.", "The limiting hop is that of DFT's path, and needn't be the one that sets the potential's own barrier.", "An element's sites are numbered in the order in which the structure lists them.", "The search follows a limited number of forms and hops, and can miss a lower path.", "Fixed settings of the search for hops, unless a run says otherwise: BFGS relaxes the defect's forms to 0.015 eV/Å or for 150 steps, whichever comes first. Each hop is first relaxed halfway along, in up to 5 of the roomiest ways past the atoms in between. Only hops that may bear on a barrier, and a few more, get a band, by one of those ways. Another way gets one only if its middle lies below that band's top, so a lower way can be missed. A band starts with 5 to 9 images between its ends, and has springs of 1 eV/Å² and the improved tangent. FIRE moves it to 0.3 eV/Å or for 25 steps, and then, with its top image climbing and looser limits for the others, to 0.04 eV/Å or for 80 steps. A band that passes a resting place is split there. A top image that hasn't settled is then moved on its own, by BFGS. A hop is given up if its ends relax to other places, if over 0.12 eV/Å is left on its top image, or if an atom jumps over 2.2 Å between images. In a larger cell BFGS relaxes each form and saddle to 0.01 eV/Å or for 110 steps, with a saddle kept from moving along its unstable mode, or along its band if none is found. It counts as lost there if its fastest atom's distance to one of its 4 nearest neighbours changes by over 0.3 Å. Any band still running 120 minutes into the search is stopped, and so is any relaxation at 180 minutes.", "Fixed settings of the denser bands in PET-OMat: up to 12 hops that still have no saddle, and may decide the easiest path or the barrier that was asked for, get such bands from two starts, and keep the lower. Those have 7 to 35 images between their ends, whatever number the run has set, and springs of 5 eV/Å². FIRE moves them whole for up to 250 steps, and only then do their top images climb, by BFGS. They are given up 220 minutes into the search, and in this potential the search's other two limits on time are 180 minutes longer than usual.", "Fixed settings of DFT's correction of a hop: it takes up to 10 quasi-Newton steps, which start from the potential's force constants and move no atom over 0.2 Å. They end once the next is predicted to change the energy by under 0.02 eV, or 0.06 after the last that is allowed, and that change is added. A saddle whose first forces reach 0.15 eV/Å (rms) is also tested by a step off it, if any step is left.", "The remaining notes are on the crystal's structure and ground state.", "In our tests on oxides, the gap in r²SCAN with a U missed measured ones by 0.5 eV on average, and was about as often too wide as too narrow.", "r²SCAN+U can choose the wrong magnetic order, or give one to a crystal that really has none.", "With a U, an order of the d orbitals can distort a crystal far more than it really does."], "caution": "Some of these results are doubtful; see the notes after them.", "values": {"barrier_in_all_three_directions_eV": 0.67, "hops_calculated_in_DFT": [{"between": "O2 and O1", "length_Å": 2.77, "saddle_above_the_lowest_form_eV": 0.51}, {"between": "O2 and O1", "length_Å": 2.78, "saddle_above_the_lowest_form_eV": 0.52}, {"between": "O2 and O1", "length_Å": 2.85, "saddle_above_the_lowest_form_eV": 0.56}, {"between": "O2 and O1", "length_Å": 2.91, "saddle_above_the_lowest_form_eV": 0.57}, {"between": "O2 and O3", "length_Å": 2.85, "saddle_above_the_lowest_form_eV": 0.61}, {"between": "O1 and O3", "length_Å": 2.87, "direction": "along ⟨122⟩", "saddle_above_the_lowest_form_eV": 0.67}, {"between": "O1 and O3", "length_Å": 2.86, "saddle_above_the_lowest_form_eV": 0.78}, {"between": "O1 and O3", "length_Å": 2.81, "saddle_above_the_lowest_form_eV": 0.8}, {"between": "O2 and O3", "length_Å": 2.83, "saddle_above_the_lowest_form_eV": 0.8}, {"between": "O2 and O3", "length_Å": 2.83, "saddle_above_the_lowest_form_eV": 0.89}, {"between": "O2 and O3", "length_Å": 2.89, "saddle_above_the_lowest_form_eV": 0.89}, {"between": "O1 and O3", "length_Å": 2.85, "saddle_above_the_lowest_form_eV": 0.94}], "energy_above_the_lowest_form_eV": {"O2": 0.0, "O1": 0.04, "O3": 0.19}, "neighbours_of_the_moving_ion": {"at_the_limiting_saddle": "1 V at 1.87 Å and 2 La at 2.36 Å", "nearest_other_atom_there": "O at 2.74 Å", "nearest_V_there_had_they_not_moved": "1.76 Å", "nearest_V_when_it_is_on_its_lattice_site": "2 at 2.00 to 2.06 Å"}, "by_the_learned_potential_alone": {"barrier_in_all_three_directions_without_size_correction_eV": 1.06, "energies_along_the_limiting_hop_without_size_correction_eV": [0.0, 0.54, 1.01, 0.87, 0.62, 0.28, 0.1], "limiting_hop_bows_by_Å": 0.4}}, "structure": {"cell": {"a": 5.558, "b": 5.501, "c": 9.679, "beta": 124.84}, "sites": [["La", "4e", 0.2464, 0.0289, 0.7505], ["V", "2a", 0, 0, 0], ["V", "2d", 0.5, 0, 0.5], ["O", "4e", 0.1757, 0.2186, 0.4593], ["O", "4e", 0.2363, 0.7179, 0.4581], ["O", "4e", 0.3293, 0.0133, 0.2534]], "relaxed_in": "r²SCAN+U (U = 1 eV on V)", "starting_structure": "a measured one from the Crystallography Open Database"}, "ground_state": {"method": "r²SCAN+U", "program": "dft", "energy_above_hull_meV_per_atom": 0, "magnetic_order": "antiferromagnetic"}, "notes_on_the_results": {"notes": ["Those differ slightly, which adds to the error of any difference between the runs, and can by itself fail a check.", "As the potential relaxes it in this supercell, without DFT, the vacancy is lowest at O1. It is as low at O2 and 0.10 eV higher at O3.", "The barrier isn't corrected for the strain between the defect and its periodic copies, which is often worth 0.1 eV. The potential's correction, from a cell of 320 atoms (15.6 Å), wasn't applied, since the potential misses r²SCAN+U's energy for a form or saddle here by over 0.2 eV. The potential's own barrier is about the same in both cells, at 1.06 and 1.01 eV. By a sum over point charges, the charge's interaction with its copies makes the barrier too high by about 0.5 eV divided by the static permittivity, which wasn't calculated.", "The supercell's net moment is 0.0 μB with the vacancy at rest, and 0.0 at the saddle. Each was started from one pattern of spins, and other states of the spins or orbitals, which weren't searched, could shift the barrier.", "On the potential's vacancy and saddle, r²SCAN+U found forces of 0.24 eV/Å (rms). Relaxing them in r²SCAN+U moved atoms by up to 0.15 Å. That took 6 steps for the vacancy and 2 steps for the saddle.", "Of 24 candidate hops, the potential has a finished band for 12. Those with no finished band include one from O1 to O1, of 3.46 Å, whose roughly relaxed middle lies at 1.72 eV.", "The easiest path, which crosses the crystal along b, takes 0.52 eV, by a calculation that rests partly on structures which only the potential relaxed.", "To the potential this lattice is squeezed, with a mean pressure of 6.6 GPa, which can shift its own values. PET-OMat learned the oxides and fluorides of V with a Hubbard U. PET-OMat takes no spins as input, and learned mostly from parallel ones.", "In the supercell the potential has 0.92 eV for the saddle that limits its own easiest path, and on the same structures, with no atom moved, a second potential, MACE-MPA-0, has 0.82 eV.", "The remaining notes are on the crystal's structure and ground state.", "The crystal's structure is within 0.1 Å of space group Pnma.", "The crystal's relaxation began in space group Pnma with 20 atoms in the primitive cell, and didn't keep that symmetry.", "The lowest calculated mixture of competing phases rests on the fitted energy of V, with which that metal's compounds are usually off by 0.1 eV for each of its atoms, and seldom by over 0.3. Alloys and other metal-rich compounds of V are left out in r²SCAN+U, and one of them might lower the mixture."]}, "run_times": {"this_property": ["The learned potential PET-OMat, relaxations and nudged elastic bands for a vacancy's hops, then single points of the smaller cell in MACE-MPA-0 (79 atoms, at least 12 paths, minima and saddles relaxed again with 319 atoms): 21 min on 16 vCPUs (AMD EPYC).", "The learned potential PET-OMat, finite-difference Hessian to precondition DFT's steps, 15 runs (79 atoms): 44 to 75 s each on 4 vCPUs, summing to 15 min.", "r²SCAN+U single point, 66 runs (79 atoms, 1 k-point, spin-polarised, charged cell): 77 s to 5.2 min each on 4 vCPUs (AMD EPYC), summing to 2.2 h.", "r²SCAN+U single point, 3 runs (79 atoms, 1 k-point, spin-polarised, charged cell): 5.5 to 6.9 min each on 4 vCPUs (AMD EPYC), summing to 19 min.", "Together these used 17 vCPU-hours."]}}